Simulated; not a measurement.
{"formula": "CaZnSn", "space_group": "P6_3/mmc", "property": "Bader charges", "method": {"name": "r²SCAN, with Bader's analysis of the density", "program": "our DFT code", "known_error": "In our tests on over 100 crystals, our DFT code's and VASP's mean charges of an element differed by 0.01 e in the median, and by about 0.3 e at most, in perchlorates, where our DFT code's match a calculation with all the electrons."}, "notes": ["A Bader charge is not an oxidation state: in a salt it's usually smaller, and in an alloy it also counts how the atoms share the space.", "Our own script averages the atoms' charges, and gives any maximum of the density on a bond between two like atoms of a non-metal or metalloid to those atoms.", "Electrons between the atoms, as in an electride, count as an atom's unless the density has a maximum there.", "The values leave out spin–orbit coupling.", "The remaining notes are on the crystal's structure and ground state.", "A real form can lie above another if it is made at high pressure or temperature. DFT can also misrank two forms, as r²SCAN puts rutile above anatase, and hcp Co above bcc."], "caution": "The crystal's structure or ground state is in some doubt; see the notes after the results.", "values": {"mean_charges_e": {"Ca": 1.41, "Zn": -0.23, "Sn": -1.18}, "mean_basin_volumes_Å3": {"Ca": 15.3, "Zn": 21.9, "Sn": 38.1}}, "structure": {"cell": {"a": 4.538, "c": 8.436}, "sites": [["Ca", "2a", 0, 0, 0], ["Zn", "2c", "1/3", "2/3", 0.25], ["Sn", "2d", "1/3", "2/3", 0.75]], "relaxed_in": "r²SCAN", "starting_structure": "a calculated one from the Materials Project"}, "ground_state": {"method": "r²SCAN", "program": "our DFT code", "energy_above_hull_meV_per_atom": 24, "magnetic_order": "none"}, "notes_on_the_results": {"notes": ["The remaining notes are on the crystal's structure and ground state.", "The crystal lies 24 meV per atom above another structure of this formula, a measured one (COD 1527393) in space group P6_3mc."]}, "run_times": {"this_property": ["Our DFT code, r²SCAN single point with Bader charges (6 atoms, 726 k-points): 12 s on 4 vCPUs (AMD EPYC)."]}}